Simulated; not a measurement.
{"series": "Ions by the loss of Me from TiCp₃₋ₙMeₙ, in the gas", "what_changes": "the number of Cp ligands that Me replaces, n", "about": "These values are gathered from the members' own records, and the series may have further members that aren't given here. A pair of members is compared in the methods that have both. The methods disagree on it if two put it in opposite orders, each by more than any stated margin, and it's otherwise too close to tell if one is within that margin. Signs are counted likewise. A percentage is null where the mean size is within the margin. Agreement between methods doesn't show that they're right.", "quantities": [{"quantity": "the threshold at 0 K of dissociative attachment, with the electron on what is lost, in eV", "methods_and_checks": ["A threshold is the least energy that an electron has to bring for the parts at rest, with no barrier or resonance calculated, and a negative one means that the step gives out energy. Single points in PySCF, in a triple-zeta basis with diffuse functions (quadruple zeta for CCSD(T)), on ωB97X-D3(BJ) structures, with a shared spin–orbit shift and, unless the value is vertical, zero-point energy. A member may never have been made. Each ion has the lowest form that any start reached. Other isomers weren't searched for, and may lie lower. Thresholds of attachment aren't checked against measurements."], "members": [{"member": "e⁻ + TiCp2Me → TiCp2 + CH3⁻", "ωB97M-V": 2.03, "PBE0-D3(BJ)": 2.13, "r²SCAN-D4": 2.19, "B2GP-PLYP-D3(BJ)": 2.22}, {"member": "e⁻ + TiCpMe2 → TiCpMe + CH3⁻", "ωB97M-V": 2.44, "PBE0-D3(BJ)": 2.5, "r²SCAN-D4": 2.56, "B2GP-PLYP-D3(BJ)": 2.52, "CCSD(T)": 2.54}, {"member": "e⁻ + TiMe3 → TiMe2 + CH3⁻", "ωB97M-V": 2.67, "PBE0-D3(BJ)": 2.74, "r²SCAN-D4": 2.77, "B2GP-PLYP-D3(BJ)": 2.75, "CCSD(T)": 2.82}], "agreement": {"margin": 0.05, "all methods": {"on_each_member's_sign": {"agree": 3, "disagree": 0}, "on_each_pair's_order": {"agree": 3, "disagree": 0}}, "PBE0-D3(BJ) against ωB97M-V": {"on_each_member's_sign": {"agree": 3, "disagree": 0}, "on_each_pair's_order": {"agree": 3, "disagree": 0}, "mean_difference": 0.0767, "mean_absolute_difference_as_percent_of_the_mean_size": 3.2, "mean_absolute_difference_in_changes_between_members_as_percent_of_their_mean_size": 6.3}, "r²SCAN-D4 against ωB97M-V": {"on_each_member's_sign": {"agree": 3, "disagree": 0}, "on_each_pair's_order": {"agree": 3, "disagree": 0}, "mean_difference": 0.127, "mean_absolute_difference_as_percent_of_the_mean_size": 5.3, "mean_absolute_difference_in_changes_between_members_as_percent_of_their_mean_size": 9.4}, "B2GP-PLYP-D3(BJ) against ωB97M-V": {"on_each_member's_sign": {"agree": 3, "disagree": 0}, "on_each_pair's_order": {"agree": 3, "disagree": 0}, "mean_difference": 0.117, "mean_absolute_difference_as_percent_of_the_mean_size": 4.9, "mean_absolute_difference_in_changes_between_members_as_percent_of_their_mean_size": 17.2}, "CCSD(T) against ωB97M-V": {"on_each_member's_sign": {"agree": 2, "disagree": 0}, "on_each_pair's_order": {"agree": 1, "disagree": 0}, "mean_difference": 0.125, "mean_absolute_difference_as_percent_of_the_mean_size": 4.9, "mean_absolute_difference_in_changes_between_members_as_percent_of_their_mean_size": 21.7}}}, {"quantity": "the threshold at 0 K of dissociative ionisation, in eV", "methods_and_checks": ["A threshold is the least energy that an electron has to bring for the parts at rest, with no barrier or resonance calculated, and a negative one means that the step gives out energy. Single points in PySCF, in a triple-zeta basis with diffuse functions (quadruple zeta for CCSD(T)), on ωB97X-D3(BJ) structures, with a shared spin–orbit shift and, unless the value is vertical, zero-point energy. A member may never have been made. Each ion has the lowest form that any start reached. Other isomers weren't searched for, and may lie lower. The check that follows covers only the members that are marked as within it. On 16 measured thresholds of dissociative ionisation (of halomethanes, three hydrides and three carbonyls), ωB97M-V is off by a mean of 0.25 eV (2.1%), which passes the limit of 3% that was set beforehand, as do its trends."], "members": [{"member": "e⁻ + TiCp2Me → TiCp2⁺ + CH3 + 2 e⁻", "ωB97M-V": 7.92, "PBE0-D3(BJ)": 7.8, "r²SCAN-D4": 7.79, "B2GP-PLYP-D3(BJ)": 7.85}, {"member": "e⁻ + TiCpMe2 → TiCpMe⁺ + CH3 + 2 e⁻", "ωB97M-V": 8.7, "PBE0-D3(BJ)": 8.58, "r²SCAN-D4": 8.54, "B2GP-PLYP-D3(BJ)": 8.67, "CCSD(T)": 8.86}, {"member": "e⁻ + TiMe3 → TiMe2⁺ + CH3 + 2 e⁻", "ωB97M-V": 9.38, "PBE0-D3(BJ)": 9.35, "r²SCAN-D4": 9.34, "B2GP-PLYP-D3(BJ)": 9.4, "CCSD(T)": 9.59}], "agreement": {"margin": 0.05, "all methods": {"on_each_member's_sign": {"agree": 3, "disagree": 0}, "on_each_pair's_order": {"agree": 3, "disagree": 0}}, "PBE0-D3(BJ) against ωB97M-V": {"on_each_member's_sign": {"agree": 3, "disagree": 0}, "on_each_pair's_order": {"agree": 3, "disagree": 0}, "mean_difference": -0.09, "mean_absolute_difference_as_percent_of_the_mean_size": 1.0, "mean_absolute_difference_in_changes_between_members_as_percent_of_their_mean_size": 6.2}, "r²SCAN-D4 against ωB97M-V": {"on_each_member's_sign": {"agree": 3, "disagree": 0}, "on_each_pair's_order": {"agree": 3, "disagree": 0}, "mean_difference": -0.11, "mean_absolute_difference_as_percent_of_the_mean_size": 1.3, "mean_absolute_difference_in_changes_between_members_as_percent_of_their_mean_size": 8.2}, "B2GP-PLYP-D3(BJ) against ωB97M-V": {"on_each_member's_sign": {"agree": 3, "disagree": 0}, "on_each_pair's_order": {"agree": 3, "disagree": 0}, "mean_difference": -0.0267, "mean_absolute_difference_as_percent_of_the_mean_size": 0.5, "mean_absolute_difference_in_changes_between_members_as_percent_of_their_mean_size": 6.2}, "CCSD(T) against ωB97M-V": {"on_each_member's_sign": {"agree": 2, "disagree": 0}, "on_each_pair's_order": {"agree": 1, "disagree": 0}, "mean_difference": 0.185, "mean_absolute_difference_as_percent_of_the_mean_size": 2.0, "mean_absolute_difference_in_changes_between_members_as_percent_of_their_mean_size": 7.4}}}, {"quantity": "the threshold at 0 K of dissociative attachment, with the electron on what remains, in eV", "methods_and_checks": ["A threshold is the least energy that an electron has to bring for the parts at rest, with no barrier or resonance calculated, and a negative one means that the step gives out energy. Single points in PySCF, in a triple-zeta basis with diffuse functions (quadruple zeta for CCSD(T)), on ωB97X-D3(BJ) structures, with a shared spin–orbit shift and, unless the value is vertical, zero-point energy. A member may never have been made. Each ion has the lowest form that any start reached. Other isomers weren't searched for, and may lie lower. Thresholds of attachment aren't checked against measurements."], "members": [{"member": "e⁻ + TiCpMe2 → TiCpMe⁻ + CH3", "note": "The doublet of TiCpMe⁻ lies too close to its quartet to be sure of its spin.", "ωB97M-V": 2.35, "PBE0-D3(BJ)": 2.1, "r²SCAN-D4": 1.97, "B2GP-PLYP-D3(BJ)": 2.26, "CCSD(T)": 2.34}, {"member": "e⁻ + TiMe3 → TiMe2⁻ + CH3", "note": "In ωB97M-V, TiMe2⁻ is a mixture of spins (⟨S²⟩ is 1.05, against 0.75 for a pure doublet), and no energy is corrected for that.", "ωB97M-V": 2.2, "PBE0-D3(BJ)": 2.21, "r²SCAN-D4": 2.19, "B2GP-PLYP-D3(BJ)": 2.29, "CCSD(T)": 2.23}], "agreement": {"margin": 0.05, "all methods": {"on_each_member's_sign": {"agree": 2, "disagree": 0}, "on_each_pair's_order": {"agree": 0, "disagree": 1}}, "PBE0-D3(BJ) against ωB97M-V": {"on_each_member's_sign": {"agree": 2, "disagree": 0}, "on_each_pair's_order": {"agree": 0, "disagree": 1}, "mean_difference": -0.12, "mean_absolute_difference_as_percent_of_the_mean_size": 5.7, "mean_absolute_difference_in_changes_between_members_as_percent_of_their_mean_size": 173.3}, "r²SCAN-D4 against ωB97M-V": {"on_each_member's_sign": {"agree": 2, "disagree": 0}, "on_each_pair's_order": {"agree": 0, "disagree": 1}, "mean_difference": -0.195, "mean_absolute_difference_as_percent_of_the_mean_size": 8.6, "mean_absolute_difference_in_changes_between_members_as_percent_of_their_mean_size": 246.7}, "B2GP-PLYP-D3(BJ) against ωB97M-V": {"on_each_member's_sign": {"agree": 2, "disagree": 0}, "on_each_pair's_order": {"agree": 0, "disagree": 0, "too_close_to_tell": 1}, "mean_difference": 0.0, "mean_absolute_difference_as_percent_of_the_mean_size": 4.0, "mean_absolute_difference_in_changes_between_members_as_percent_of_their_mean_size": 120.0}, "CCSD(T) against ωB97M-V": {"on_each_member's_sign": {"agree": 2, "disagree": 0}, "on_each_pair's_order": {"agree": 1, "disagree": 0}, "mean_difference": 0.01, "mean_absolute_difference_as_percent_of_the_mean_size": 0.9, "mean_absolute_difference_in_changes_between_members_as_percent_of_their_mean_size": 26.7}}}]}